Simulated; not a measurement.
{"material": "amorphous Si₀.₉Sc₀.₁O₁.₉₅ on 4H-SiC", "family": "amorphous insulators on GaN and silicon carbide", "design": {"channel": "4H-SiC", "host": "Si", "guest": "Sc", "share": 0.1, "nitrogen": 0}, "what": "one periodic stack of amorphous Si₀.₉Sc₀.₁O₁.₉₅ and 4H-SiC(0001), with two interfaces", "formula": "Sc4C120H24O84Si153", "method": "Quenched from the melt with the learned potential PET-MAD, and partly relaxed in r²SCAN with the channel's inner planes held. The barriers use this stack's line-up, HSE06 edges for the channel, and dielectric-dependent PBE0 edges for the vibrating glass. The channel is two mirrored halves, whose backs are capped with hydrogen and face each other across a gap.", "check_against_measurements": {"summary": "Barriers for holes were compared with 18 photoemission values from three groups, mostly of simple oxides on GaN. A change of insulator within one group's values was 0.63 eV off, against 1.03 eV for predicting no change, but among the metal oxides alone it was hardly better than predicting no change. Barriers for electrons failed the same check (1.6 eV off, no better than no change), and oxynitrides, the interface's own dipole and the other properties are unchecked.", "properties": {"barrier for holes": {"bar": "missed, with an error in a change of 0.63 eV, where 0.5 was allowed and predicting no change gives 1.03", "least_change_taken_as_resolved": "0.65 eV"}}, "failed": {"barrier for electrons": "an error in a change of 1.63 eV, against a bar of 0.50 and 1.60 for predicting no change"}}, "known_limit": "Against 12 measured cases on GaN and SiC, ten of this method's conduction edges were within about 0.8 eV, as often high as low. MgO's was about 3 eV too low, and that of an oxide of Al and Ti 1.5 eV too high. So a change in the barrier for electrons between insulators was no better than predicting none.", "caveats": ["By our own rule, a cell is partly crystallised if its cations' strongest Bragg peak is over half a perfect crystal's. Glassy ones have 0.15 to 0.4 of it, and some lie between.", "The hybrid's gaps of these glasses can miss those of real films by about 2 eV either way. Silica's is 9.9 eV against a measured 8.9 (Afanas'ev and Stesmans, 2000), and MgO's barriers on GaN are 2.3 eV for holes and 0.1 for electrons, against a measured 1.2 and 2.8 (Supardan and colleagues, 2019)."], "against_photoemission": "This very pair wasn't compared. In the check's SiO₂ on 4H-SiC, the insulator's conduction edge over the channel's valence edge is 0.13 eV above one group's measured value, and the barrier for holes is 0.88 eV above one group's measured value. This design may miss by another amount.", "quench_ps": 13.8, "partly_crystallised": false, "strongest_bragg_peak_of_the_cations": 0.278, "barriers_ev": {"electrons": 4.136, "holes": 1.852}, "r2scan_gap_at_one_k_point_ev": 1.546, "largest_force_left_ev_angstrom": 0.044, "structure_from_learned_potential": {"lattice_angstrom": [[9.228, 5.328, 0.0], [-9.228, 5.328, 0.0], [0.0, 0.0, 47.339]], "sites_fractional": [["Si", 0.0015, 0.5019, 0.5787], ["Si", 0.1613, 0.8288, 0.5798], ["Si", 0.0018, 0.9974, 0.5805], ["Si", 0.1722, 0.3385, 0.5778], ["Si", 0.3311, 0.667, 0.578], ["Si", 0.3334, 0.1686, 0.5727], ["Si", 0.5017, 0.5101, 0.5763], ["Si", 0.6665, 0.8387, 0.58], ["Si", 0.5045, 1.0, 0.5801], ["Si", 0.6641, 0.3298, 0.5809], ["Si", 0.8307, 0.6664, 0.5794], ["Si", 0.8423, 0.1712, 0.5795], ["C", 0.1661, 0.6677, 0.565], ["C", 0.3349, 0.0005, 0.5674], ["C", 0.1662, 0.1672, 0.5656], ["C", 0.3335, 0.5031, 0.5636], ["C", 0.4994, 0.8342, 0.5655], ["C", 0.5017, 0.3369, 0.5662], ["C", 0.6695, 0.6734, 0.5654], ["C", 0.8364, 0.0018, 0.5666], ["C", 0.6699, 0.1678, 0.5669], ["C", 0.8299, 0.4975, 0.5669], ["C", 0.9981, 0.8316, 0.5656], ["C", 0.0046, 0.3367, 0.5654], ["Si", 0.1661, 0.6665, 0.5256], ["Si", 0.3335, 0.9993, 0.5257], ["Si", 0.1659, 0.1664, 0.5251], ["Si", 0.333, 0.501, 0.5248], ["Si", 0.5002, 0.8335, 0.5258], ["Si", 0.5009, 0.3341, 0.5252], ["Si", 0.6677, 0.669, 0.5256], ["Si", 0.8336, 0.9998, 0.5263], ["Si", 0.6679, 0.167, 0.5263], ["Si", 0.8326, 0.4993, 0.5263], ["Si", 0.9988, 0.8324, 0.526], ["Si", 0.0008, 0.3341, 0.5256], ["C", 0.1667, 0.5, 0.5125], ["C", 0.3333, 0.8333, 0.5125], ["C", 0.1667, 1.0, 0.5125], ["C", 0.3333, 0.3333, 0.5125], ["C", 0.5, 0.6667, 0.5125], ["C", 0.5, 0.1667, 0.5125], ["C", 0.6667, 0.5, 0.5125], ["C", 0.8333, 0.8333, 0.5125], ["C", 0.6667, 1.0, 0.5125], ["C", 0.8333, 0.3333, 0.5125], ["C", 0.0, 0.6667, 0.5125], ["C", 0.0, 0.1667, 0.5125], ["Si", 0.1667, 0.5, 0.4725], ["Si", 0.3333, 0.8333, 0.4725], ["Si", 0.1667, 1.0, 0.4725], ["Si", 0.3333, 0.3333, 0.4725], ["Si", 0.5, 0.6667, 0.4725], ["Si", 0.5, 0.1667, 0.4725], ["Si", 0.6667, 0.5, 0.4725], ["Si", 0.8333, 0.8333, 0.4725], ["Si", 0.6667, 1.0, 0.4725], ["Si", 0.8333, 0.3333, 0.4725], ["Si", 0.0, 0.6667, 0.4725], ["Si", 0.0, 0.1667, 0.4725], ["C", 0.1667, 0.6667, 0.4592], ["C", 0.3333, 0.0, 0.4592], ["C", 0.1667, 0.1667, 0.4592], ["C", 0.3333, 0.5, 0.4592], ["C", 0.5, 0.8333, 0.4592], ["C", 0.5, 0.3333, 0.4592], ["C", 0.6667, 0.6667, 0.4592], ["C", 0.8333, 0.0, 0.4592], ["C", 0.6667, 0.1667, 0.4592], ["C", 0.8333, 0.5, 0.4592], ["C", 0.0, 0.8333, 0.4592], ["C", 0.0, 0.3333, 0.4592], ["Si", 0.1667, 0.6667, 0.4193], ["Si", 0.3333, 0.0, 0.4193], ["Si", 0.1667, 0.1667, 0.4193], ["Si", 0.3333, 0.5, 0.4193], ["Si", 0.5, 0.8333, 0.4193], ["Si", 0.5, 0.3333, 0.4193], ["Si", 0.6667, 0.6667, 0.4193], ["Si", 0.8333, 0.0, 0.4193], ["Si", 0.6667, 0.1667, 0.4193], ["Si", 0.8333, 0.5, 0.4193], ["Si", 0.0, 0.8333, 0.4193], ["Si", 0.0, 0.3333, 0.4193], ["C", 1.0, 0.5, 0.4062], ["C", 0.1667, 0.8333, 0.4062], ["C", 0.0, 0.0, 0.4062], ["C", 0.1667, 0.3333, 0.4062], ["C", 0.3333, 0.6667, 0.4062], ["C", 0.3333, 0.1667, 0.4062], ["C", 0.5, 0.5, 0.4062], ["C", 0.6667, 0.8333, 0.4062], ["C", 0.5, 1.0, 0.4062], ["C", 0.6667, 0.3333, 0.4062], ["C", 0.8333, 0.6667, 0.4062], ["C", 0.8333, 0.1667, 0.4062], ["Si", 1.0, 0.5, 0.3661], ["Si", 0.1667, 0.8333, 0.3661], ["Si", 0.0, 0.0, 0.3661], ["Si", 0.1667, 0.3333, 0.3661], ["Si", 0.3333, 0.6667, 0.3661], ["Si", 0.3333, 0.1667, 0.3661], ["Si", 0.5, 0.5, 0.3661], ["Si", 0.6667, 0.8333, 0.3661], ["Si", 0.5, 1.0, 0.3661], ["Si", 0.6667, 0.3333, 0.3661], ["Si", 0.8333, 0.6667, 0.3661], ["Si", 0.8333, 0.1667, 0.3661], ["C", 0.1667, 0.6667, 0.3528], ["C", 0.3333, 0.0, 0.3528], ["C", 0.1667, 0.1667, 0.3528], ["C", 0.3333, 0.5, 0.3528], ["C", 0.5, 0.8333, 0.3528], ["C", 0.5, 0.3333, 0.3528], ["C", 0.6667, 0.6667, 0.3528], ["C", 0.8333, 0.0, 0.3528], ["C", 0.6667, 0.1667, 0.3528], ["C", 0.8333, 0.5, 0.3528], ["C", 0.0, 0.8333, 0.3528], ["C", 0.0, 0.3333, 0.3528], ["H", 0.1667, 0.6667, 0.3302], ["H", 0.3333, 0.0, 0.3302], ["H", 0.1667, 0.1667, 0.3302], ["H", 0.3333, 0.5, 0.3302], ["H", 0.5, 0.8333, 0.3302], ["H", 0.5, 0.3333, 0.3302], ["H", 0.6667, 0.6667, 0.3302], ["H", 0.8333, 0.0, 0.3302], ["H", 0.6667, 0.1667, 0.3302], ["H", 0.8333, 0.5, 0.3302], ["H", 0.0, 0.8333, 0.3302], ["H", 0.0, 0.3333, 0.3302], ["Si", 0.0084, 0.5063, 0.9998], ["Si", 0.1672, 0.8328, 0.9969], ["Si", 0.9989, 0.999, 0.0076], ["Si", 0.1685, 0.3379, 0.0016], ["Si", 0.3346, 0.6724, 0.0022], ["Si", 0.3261, 0.1629, 0.9993], ["Si", 0.4967, 0.5032, 0.9993], ["Si", 0.6613, 0.834, 0.0], ["Si", 0.5002, 0.0041, 0.0016], ["Si", 0.6711, 0.3406, 0.9981], ["Si", 0.8314, 0.6657, 0.9987], ["Si", 0.8382, 0.1708, 0.9984], ["C", 0.1683, 0.6701, 0.0141], ["C", 0.3319, 0.0021, 0.0128], ["C", 0.1649, 0.168, 0.0145], ["C", 0.3338, 0.5033, 0.0141], ["C", 0.5016, 0.8381, 0.0154], ["C", 0.4982, 0.3338, 0.0111], ["C", 0.6658, 0.6684, 0.0123], ["C", 0.8313, 0.0008, 0.0124], ["C", 0.6711, 0.1729, 0.0117], ["C", 0.8369, 0.5034, 0.0126], ["C", 0.9978, 0.8318, 0.0126], ["C", 0.0007, 0.3352, 0.0132], ["Si", 0.167, 0.6676, 0.0533], ["Si", 0.3329, 0.9999, 0.0528], ["Si", 0.1669, 0.1671, 0.0544], ["Si", 0.3336, 0.5009, 0.0536], ["Si", 0.4999, 0.8338, 0.0541], ["Si", 0.5, 0.3332, 0.0523], ["Si", 0.6661, 0.6666, 0.0528], ["Si", 0.8321, 0.0001, 0.0537], ["Si", 0.6679, 0.1687, 0.0526], ["Si", 0.834, 0.5005, 0.0527], ["Si", 0.9997, 0.832, 0.0534], ["Si", 0.9998, 0.3341, 0.0531], ["C", 0.1667, 0.5, 0.0664], ["C", 0.3333, 0.8333, 0.0664], ["C", 0.1667, 1.0, 0.0664], ["C", 0.3333, 0.3333, 0.0664], ["C", 0.5, 0.6667, 0.0664], ["C", 0.5, 0.1667, 0.0664], ["C", 0.6667, 0.5, 0.0664], ["C", 0.8333, 0.8333, 0.0664], ["C", 0.6667, 1.0, 0.0664], ["C", 0.8333, 0.3333, 0.0664], ["C", 0.0, 0.6667, 0.0664], ["C", 0.0, 0.1667, 0.0664], ["Si", 0.1667, 0.5, 0.1064], ["Si", 0.3333, 0.8333, 0.1064], ["Si", 0.1667, 1.0, 0.1064], ["Si", 0.3333, 0.3333, 0.1064], ["Si", 0.5, 0.6667, 0.1064], ["Si", 0.5, 0.1667, 0.1064], ["Si", 0.6667, 0.5, 0.1064], ["Si", 0.8333, 0.8333, 0.1064], ["Si", 0.6667, 1.0, 0.1064], ["Si", 0.8333, 0.3333, 0.1064], ["Si", 0.0, 0.6667, 0.1064], ["Si", 0.0, 0.1667, 0.1064], ["C", 0.1667, 0.6667, 0.1197], ["C", 0.3333, 0.0, 0.1197], ["C", 0.1667, 0.1667, 0.1197], ["C", 0.3333, 0.5, 0.1197], ["C", 0.5, 0.8333, 0.1197], ["C", 0.5, 0.3333, 0.1197], ["C", 0.6667, 0.6667, 0.1197], ["C", 0.8333, 0.0, 0.1197], ["C", 0.6667, 0.1667, 0.1197], ["C", 0.8333, 0.5, 0.1197], ["C", 0.0, 0.8333, 0.1197], ["C", 0.0, 0.3333, 0.1197], ["Si", 0.1667, 0.6667, 0.1596], ["Si", 0.3333, 0.0, 0.1596], ["Si", 0.1667, 0.1667, 0.1596], ["Si", 0.3333, 0.5, 0.1596], ["Si", 0.5, 0.8333, 0.1596], ["Si", 0.5, 0.3333, 0.1596], ["Si", 0.6667, 0.6667, 0.1596], ["Si", 0.8333, 0.0, 0.1596], ["Si", 0.6667, 0.1667, 0.1596], ["Si", 0.8333, 0.5, 0.1596], ["Si", 0.0, 0.8333, 0.1596], ["Si", 0.0, 0.3333, 0.1596], ["C", 1.0, 0.5, 0.1727], ["C", 0.1667, 0.8333, 0.1727], ["C", 0.0, 0.0, 0.1727], ["C", 0.1667, 0.3333, 0.1727], ["C", 0.3333, 0.6667, 0.1727], ["C", 0.3333, 0.1667, 0.1727], ["C", 0.5, 0.5, 0.1727], ["C", 0.6667, 0.8333, 0.1727], ["C", 0.5, 1.0, 0.1727], ["C", 0.6667, 0.3333, 0.1727], ["C", 0.8333, 0.6667, 0.1727], ["C", 0.8333, 0.1667, 0.1727], ["Si", 1.0, 0.5, 0.2128], ["Si", 0.1667, 0.8333, 0.2128], ["Si", 0.0, 0.0, 0.2128], ["Si", 0.1667, 0.3333, 0.2128], ["Si", 0.3333, 0.6667, 0.2128], ["Si", 0.3333, 0.1667, 0.2128], ["Si", 0.5, 0.5, 0.2128], ["Si", 0.6667, 0.8333, 0.2128], ["Si", 0.5, 1.0, 0.2128], ["Si", 0.6667, 0.3333, 0.2128], ["Si", 0.8333, 0.6667, 0.2128], ["Si", 0.8333, 0.1667, 0.2128], ["C", 0.1667, 0.6667, 0.2261], ["C", 0.3333, 0.0, 0.2261], ["C", 0.1667, 0.1667, 0.2261], ["C", 0.3333, 0.5, 0.2261], ["C", 0.5, 0.8333, 0.2261], ["C", 0.5, 0.3333, 0.2261], ["C", 0.6667, 0.6667, 0.2261], ["C", 0.8333, 0.0, 0.2261], ["C", 0.6667, 0.1667, 0.2261], ["C", 0.8333, 0.5, 0.2261], ["C", 0.0, 0.8333, 0.2261], ["C", 0.0, 0.3333, 0.2261], ["H", 0.1667, 0.6667, 0.2487], ["H", 0.3333, 0.0, 0.2487], ["H", 0.1667, 0.1667, 0.2487], ["H", 0.3333, 0.5, 0.2487], ["H", 0.5, 0.8333, 0.2487], ["H", 0.5, 0.3333, 0.2487], ["H", 0.6667, 0.6667, 0.2487], ["H", 0.8333, 0.0, 0.2487], ["H", 0.6667, 0.1667, 0.2487], ["H", 0.8333, 0.5, 0.2487], ["H", 0.0, 0.8333, 0.2487], ["H", 0.0, 0.3333, 0.2487], ["Si", 0.7912, 0.6271, 0.6478], ["O", 0.8432, 0.5198, 0.7392], ["O", 0.2036, 0.0581, 0.8325], ["O", 0.407, 0.0769, 0.7674], ["Si", 0.5884, 0.9275, 0.6358], ["O", 0.0376, 0.5766, 0.7766], ["O", 0.4912, 0.3815, 0.8104], ["O", 0.8522, 0.163, 0.9643], ["O", 0.459, 0.8371, 0.9224], ["O", 0.335, 0.326, 0.9242], ["O", 0.9974, 0.3428, 0.9226], ["Si", 0.3274, 0.1094, 0.6826], ["O", 0.9707, 0.8001, 0.8439], ["O", 0.1866, 0.6087, 0.916], ["Si", 0.492, 0.8443, 0.9552], ["O", 0.8681, 0.2438, 0.8634], ["Sc", 0.0585, 0.8799, 0.6418], ["O", 0.1994, 0.3481, 0.6119], ["Si", 0.3533, 0.4145, 0.6286], ["O", 0.5032, 0.9914, 0.9673], ["O", 0.1526, 0.8188, 0.6132], ["O", 0.0774, 0.5246, 0.7237], ["O", 0.2475, 0.8714, 0.8584], ["Sc", 0.4554, 0.9521, 0.8541], ["O", 0.1884, 0.8365, 0.7504], ["Si", 0.2108, 0.2286, 0.9468], ["O", 0.7149, 0.0527, 0.6552], ["O", 0.0226, 0.9999, 0.6139], ["O", 0.3533, 0.6367, 0.7082], ["O", 0.2842, 0.1535, 0.9656], ["Si", 0.548, 0.3146, 0.6433], ["O", 0.4945, 0.1976, 0.6685], ["Si", 0.4894, 0.7864, 0.7226], ["O", 0.8383, 0.7832, 0.6613], ["O", 0.1516, 0.8222, 0.9644], ["Si", 0.6452, 0.4488, 0.7947], ["O", 0.3362, 0.0738, 0.7153], ["O", 0.8923, 0.3493, 0.6575], ["O", 0.8049, 0.8249, 0.8033], ["Si", 0.2138, 0.4969, 0.7226], ["O", 0.8738, 0.7957, 0.7514], ["O", 0.6439, 0.4795, 0.6551], ["O", 0.6424, 0.0771, 0.7696], ["Si", 0.858, 0.1337, 0.8376], ["O", 0.8469, 0.026, 0.7623], ["O", 0.6552, 0.3056, 0.7885], ["Si", 0.3779, 0.6323, 0.7741], ["O", 0.1501, 0.3404, 0.7082], ["O", 0.5143, 0.7321, 0.7538], ["O", 0.1656, 0.5967, 0.6583], ["Si", 0.0995, 0.1924, 0.6904], ["O", 0.9898, 0.1021, 0.8369], ["Sc", 0.5079, 0.6237, 0.8662], ["O", 0.3575, 0.6938, 0.9681], ["O", 0.869, 0.1861, 0.6132], ["Si", 0.7601, 0.51, 0.9426], ["O", 0.3679, 0.4433, 0.8513], ["Si", 0.143, 0.8841, 0.8361], ["Si", 0.8733, 0.1934, 0.6477], ["Si", 0.8943, 0.9149, 0.7755], ["O", 0.8156, 0.6482, 0.9644], ["O", 0.9359, 0.6163, 0.6558], ["O", 0.5786, 0.0939, 0.8843], ["O", 0.5151, 0.9957, 0.6145], ["Si", 0.0324, 0.5034, 0.9317], ["O", 0.0478, 0.1272, 0.9344], ["Si", 0.8142, 0.1523, 0.7727], ["O", 0.8156, 0.6607, 0.6136], ["O", 0.5052, 0.0568, 0.8185], ["O", 0.3976, 0.7317, 0.8731], ["O", 0.6399, 0.31, 0.6156], ["Si", 0.9227, 0.1769, 0.9328], ["O", 0.3538, 0.5131, 0.6542], ["Si", 0.3433, 0.9726, 0.7398], ["O", 0.6874, 0.3648, 0.9635], ["O", 0.6562, 0.8535, 0.6144], ["O", 0.4124, 0.5731, 0.8027], ["O", 0.8479, 0.1855, 0.8064], ["O", 0.1441, 0.818, 0.8055], ["O", 0.0314, 0.5055, 0.9661], ["O", 0.7175, 0.6394, 0.7119], ["Si", 0.1167, 0.1202, 0.8152], ["O", 0.2568, 0.2141, 0.6809], ["Sc", 0.8103, 0.8477, 0.702], ["O", 0.3896, 0.2837, 0.6309], ["Si", 0.169, 0.7425, 0.7789], ["O", 0.2128, 0.2891, 0.8071], ["O", 0.6447, 0.5351, 0.7664], ["Si", 0.001, 0.5134, 0.6466], ["O", 0.7765, 0.5671, 0.8144], ["Si", 0.5465, 0.1286, 0.7878], ["O", 0.1838, 0.3362, 0.9676], ["O", 0.6364, 0.8588, 0.7053], ["Si", 0.3532, 0.6889, 0.9057], ["Si", 0.7666, 0.618, 0.7421], ["O", 0.3155, 0.7355, 0.7845], ["O", 0.4601, 0.8048, 0.6553], ["Si", 0.8144, 0.7228, 0.8283], ["Si", 0.7336, 0.1097, 0.8812], ["O", 0.6311, 0.5022, 0.9223], ["O", 0.4348, 0.9022, 0.7271], ["O", 0.0022, 0.4998, 0.6126], ["O", 0.323, 0.6577, 0.612], ["O", 0.9972, 0.039, 0.7048], ["O", 0.0091, 0.191, 0.6617], ["O", 0.8994, 0.3052, 0.7559], ["O", 0.7968, 0.0795, 0.9105], ["O", 0.4879, 0.5111, 0.9649], ["O", 0.6396, 0.8422, 0.9657], ["O", 0.495, 0.5271, 0.61], ["Si", 0.9603, 0.4762, 0.7491], ["Si", 0.4747, 0.4829, 0.9312], ["O", 0.2618, 0.4942, 0.7554], ["O", 0.0573, 0.0252, 0.7865], ["O", 0.6948, 0.696, 0.8516], ["O", 0.4419, 0.5921, 0.9115], ["Si", 0.3261, 0.6476, 0.6465], ["Si", 0.3669, 0.4185, 0.8179], ["O", 0.8933, 0.5231, 0.9239], ["O", 0.2239, 0.9652, 0.6655], ["O", 0.712, 0.9963, 0.8537]]}, "structure_after_r2scan": {"lattice_angstrom": [[9.228, 5.328, 0.0], [-9.228, 5.328, 0.0], [0.0, 0.0, 47.339]], "sites_fractional": [["Si", 0.9998, 0.4986, 0.5789], ["Si", 0.1593, 0.8257, 0.5798], ["Si", 1.0, 0.9945, 0.5804], ["Si", 0.1701, 0.3352, 0.5776], ["Si", 0.3294, 0.6635, 0.5782], ["Si", 0.3322, 0.1666, 0.5737], ["Si", 0.4997, 0.5062, 0.5764], ["Si", 0.6648, 0.8353, 0.5799], ["Si", 0.5029, 0.9965, 0.5802], ["Si", 0.662, 0.326, 0.5807], ["Si", 0.8292, 0.663, 0.5797], ["Si", 0.8405, 0.1676, 0.5796], ["C", 0.1647, 0.6646, 0.5651], ["C", 0.3337, 0.9983, 0.5677], ["C", 0.165, 0.1644, 0.5655], ["C", 0.3323, 0.5005, 0.5636], ["C", 0.4976, 0.831, 0.5655], ["C", 0.5004, 0.3342, 0.5659], ["C", 0.6681, 0.6701, 0.5656], ["C", 0.8346, 0.9989, 0.5665], ["C", 0.6686, 0.1647, 0.5669], ["C", 0.8288, 0.495, 0.567], ["C", 0.9961, 0.8286, 0.5655], ["C", 0.0025, 0.3338, 0.5655], ["Si", 0.1658, 0.6659, 0.5258], ["Si", 0.3333, 0.9992, 0.5259], ["Si", 0.1658, 0.1659, 0.5252], ["Si", 0.3327, 0.5006, 0.5249], ["Si", 0.4999, 0.833, 0.5259], ["Si", 0.5005, 0.3336, 0.5253], ["Si", 0.6675, 0.6686, 0.5258], ["Si", 0.8333, 0.9992, 0.5264], ["Si", 0.6676, 0.1663, 0.5265], ["Si", 0.8325, 0.4988, 0.5265], ["Si", 0.9984, 0.8317, 0.5261], ["Si", 0.0006, 0.3337, 0.5258], ["C", 0.1667, 0.5, 0.5125], ["C", 0.3333, 0.8333, 0.5125], ["C", 0.1667, 1.0, 0.5125], ["C", 0.3333, 0.3333, 0.5125], ["C", 0.5, 0.6667, 0.5125], ["C", 0.5, 0.1667, 0.5125], ["C", 0.6667, 0.5, 0.5125], ["C", 0.8333, 0.8333, 0.5125], ["C", 0.6667, 1.0, 0.5125], ["C", 0.8333, 0.3333, 0.5125], ["C", 0.0, 0.6667, 0.5125], ["C", 0.0, 0.1667, 0.5125], ["Si", 0.1667, 0.5, 0.4725], ["Si", 0.3333, 0.8333, 0.4725], ["Si", 0.1667, 1.0, 0.4725], ["Si", 0.3333, 0.3333, 0.4725], ["Si", 0.5, 0.6667, 0.4725], ["Si", 0.5, 0.1667, 0.4725], ["Si", 0.6667, 0.5, 0.4725], ["Si", 0.8333, 0.8333, 0.4725], ["Si", 0.6667, 1.0, 0.4725], ["Si", 0.8333, 0.3333, 0.4725], ["Si", 0.0, 0.6667, 0.4725], ["Si", 0.0, 0.1667, 0.4725], ["C", 0.1667, 0.6667, 0.4592], ["C", 0.3333, 0.0, 0.4592], ["C", 0.1667, 0.1667, 0.4592], ["C", 0.3333, 0.5, 0.4592], ["C", 0.5, 0.8333, 0.4592], ["C", 0.5, 0.3333, 0.4592], ["C", 0.6667, 0.6667, 0.4592], ["C", 0.8333, 0.0, 0.4592], ["C", 0.6667, 0.1667, 0.4592], ["C", 0.8333, 0.5, 0.4592], ["C", 0.0, 0.8333, 0.4592], ["C", 0.0, 0.3333, 0.4592], ["Si", 0.1667, 0.6667, 0.4193], ["Si", 0.3333, 0.0, 0.4193], ["Si", 0.1667, 0.1667, 0.4193], ["Si", 0.3333, 0.5, 0.4193], ["Si", 0.5, 0.8333, 0.4193], ["Si", 0.5, 0.3333, 0.4193], ["Si", 0.6667, 0.6667, 0.4193], ["Si", 0.8333, 0.0, 0.4193], ["Si", 0.6667, 0.1667, 0.4193], ["Si", 0.8333, 0.5, 0.4193], ["Si", 0.0, 0.8333, 0.4193], ["Si", 0.0, 0.3333, 0.4193], ["C", 1.0, 0.5, 0.4062], ["C", 0.1667, 0.8333, 0.4062], ["C", 0.0, 0.0, 0.4062], ["C", 0.1667, 0.3333, 0.4062], ["C", 0.3333, 0.6667, 0.4062], ["C", 0.3333, 0.1667, 0.4062], ["C", 0.5, 0.5, 0.4062], ["C", 0.6667, 0.8333, 0.4062], ["C", 0.5, 1.0, 0.4062], ["C", 0.6667, 0.3333, 0.4062], ["C", 0.8333, 0.6667, 0.4062], ["C", 0.8333, 0.1667, 0.4062], ["Si", 1.0, 0.5, 0.3661], ["Si", 0.1667, 0.8333, 0.3661], ["Si", 0.0, 0.0, 0.3661], ["Si", 0.1667, 0.3333, 0.3661], ["Si", 0.3333, 0.6667, 0.3661], ["Si", 0.3333, 0.1667, 0.3661], ["Si", 0.5, 0.5, 0.3661], ["Si", 0.6667, 0.8333, 0.3661], ["Si", 0.5, 1.0, 0.3661], ["Si", 0.6667, 0.3333, 0.3661], ["Si", 0.8333, 0.6667, 0.3661], ["Si", 0.8333, 0.1667, 0.3661], ["C", 0.1667, 0.6667, 0.3528], ["C", 0.3333, 0.0, 0.3528], ["C", 0.1667, 0.1667, 0.3528], ["C", 0.3333, 0.5, 0.3528], ["C", 0.5, 0.8333, 0.3528], ["C", 0.5, 0.3333, 0.3528], ["C", 0.6667, 0.6667, 0.3528], ["C", 0.8333, 0.0, 0.3528], ["C", 0.6667, 0.1667, 0.3528], ["C", 0.8333, 0.5, 0.3528], ["C", 0.0, 0.8333, 0.3528], ["C", 0.0, 0.3333, 0.3528], ["H", 0.1667, 0.6667, 0.3302], ["H", 0.3333, 0.0, 0.3302], ["H", 0.1667, 0.1667, 0.3302], ["H", 0.3333, 0.5, 0.3302], ["H", 0.5, 0.8333, 0.3302], ["H", 0.5, 0.3333, 0.3302], ["H", 0.6667, 0.6667, 0.3302], ["H", 0.8333, 0.0, 0.3302], ["H", 0.6667, 0.1667, 0.3302], ["H", 0.8333, 0.5, 0.3302], ["H", 0.0, 0.8333, 0.3302], ["H", 0.0, 0.3333, 0.3302], ["Si", 0.0084, 0.5046, 0.9997], ["Si", 0.1672, 0.8313, 0.997], ["Si", 0.9994, 0.9985, 0.0071], ["Si", 0.1688, 0.3368, 0.0015], ["Si", 0.3343, 0.6706, 0.0019], ["Si", 0.3265, 0.1616, 0.9996], ["Si", 0.4969, 0.5014, 0.9993], ["Si", 0.6614, 0.8326, 0.9999], ["Si", 0.4998, 0.0023, 0.0011], ["Si", 0.6714, 0.3391, 0.9981], ["Si", 0.8316, 0.6642, 0.9986], ["Si", 0.838, 0.1692, 0.9984], ["C", 0.1682, 0.6685, 0.014], ["C", 0.3325, 0.001, 0.0128], ["C", 0.1651, 0.1673, 0.0146], ["C", 0.3341, 0.5022, 0.014], ["C", 0.5013, 0.8368, 0.0152], ["C", 0.4986, 0.3328, 0.0112], ["C", 0.666, 0.6672, 0.0122], ["C", 0.8315, 0.9996, 0.0125], ["C", 0.6706, 0.171, 0.0115], ["C", 0.8374, 0.5022, 0.0126], ["C", 0.998, 0.8312, 0.0124], ["C", 0.0007, 0.3339, 0.0131], ["Si", 0.1671, 0.6673, 0.0531], ["Si", 0.3331, 0.9997, 0.0526], ["Si", 0.1667, 0.1669, 0.0543], ["Si", 0.3335, 0.5008, 0.0534], ["Si", 0.4998, 0.8335, 0.0539], ["Si", 0.5, 0.3328, 0.0522], ["Si", 0.6661, 0.6664, 0.0526], ["Si", 0.8322, 0.9997, 0.0536], ["Si", 0.6678, 0.1684, 0.0524], ["Si", 0.8342, 0.5003, 0.0526], ["Si", 0.9996, 0.832, 0.0532], ["Si", 0.9998, 0.3338, 0.053], ["C", 0.1667, 0.5, 0.0664], ["C", 0.3333, 0.8333, 0.0664], ["C", 0.1667, 1.0, 0.0664], ["C", 0.3333, 0.3333, 0.0664], ["C", 0.5, 0.6667, 0.0664], ["C", 0.5, 0.1667, 0.0664], ["C", 0.6667, 0.5, 0.0664], ["C", 0.8333, 0.8333, 0.0664], ["C", 0.6667, 1.0, 0.0664], ["C", 0.8333, 0.3333, 0.0664], ["C", 0.0, 0.6667, 0.0664], ["C", 0.0, 0.1667, 0.0664], ["Si", 0.1667, 0.5, 0.1064], ["Si", 0.3333, 0.8333, 0.1064], ["Si", 0.1667, 1.0, 0.1064], ["Si", 0.3333, 0.3333, 0.1064], ["Si", 0.5, 0.6667, 0.1064], ["Si", 0.5, 0.1667, 0.1064], ["Si", 0.6667, 0.5, 0.1064], ["Si", 0.8333, 0.8333, 0.1064], ["Si", 0.6667, 1.0, 0.1064], ["Si", 0.8333, 0.3333, 0.1064], ["Si", 0.0, 0.6667, 0.1064], ["Si", 0.0, 0.1667, 0.1064], ["C", 0.1667, 0.6667, 0.1197], ["C", 0.3333, 0.0, 0.1197], ["C", 0.1667, 0.1667, 0.1197], ["C", 0.3333, 0.5, 0.1197], ["C", 0.5, 0.8333, 0.1197], ["C", 0.5, 0.3333, 0.1197], ["C", 0.6667, 0.6667, 0.1197], ["C", 0.8333, 0.0, 0.1197], ["C", 0.6667, 0.1667, 0.1197], ["C", 0.8333, 0.5, 0.1197], ["C", 0.0, 0.8333, 0.1197], ["C", 0.0, 0.3333, 0.1197], ["Si", 0.1667, 0.6667, 0.1596], ["Si", 0.3333, 0.0, 0.1596], ["Si", 0.1667, 0.1667, 0.1596], ["Si", 0.3333, 0.5, 0.1596], ["Si", 0.5, 0.8333, 0.1596], ["Si", 0.5, 0.3333, 0.1596], ["Si", 0.6667, 0.6667, 0.1596], ["Si", 0.8333, 0.0, 0.1596], ["Si", 0.6667, 0.1667, 0.1596], ["Si", 0.8333, 0.5, 0.1596], ["Si", 0.0, 0.8333, 0.1596], ["Si", 0.0, 0.3333, 0.1596], ["C", 1.0, 0.5, 0.1727], ["C", 0.1667, 0.8333, 0.1727], ["C", 0.0, 0.0, 0.1727], ["C", 0.1667, 0.3333, 0.1727], ["C", 0.3333, 0.6667, 0.1727], ["C", 0.3333, 0.1667, 0.1727], ["C", 0.5, 0.5, 0.1727], ["C", 0.6667, 0.8333, 0.1727], ["C", 0.5, 1.0, 0.1727], ["C", 0.6667, 0.3333, 0.1727], ["C", 0.8333, 0.6667, 0.1727], ["C", 0.8333, 0.1667, 0.1727], ["Si", 1.0, 0.5, 0.2128], ["Si", 0.1667, 0.8333, 0.2128], ["Si", 0.0, 0.0, 0.2128], ["Si", 0.1667, 0.3333, 0.2128], ["Si", 0.3333, 0.6667, 0.2128], ["Si", 0.3333, 0.1667, 0.2128], ["Si", 0.5, 0.5, 0.2128], ["Si", 0.6667, 0.8333, 0.2128], ["Si", 0.5, 1.0, 0.2128], ["Si", 0.6667, 0.3333, 0.2128], ["Si", 0.8333, 0.6667, 0.2128], ["Si", 0.8333, 0.1667, 0.2128], ["C", 0.1667, 0.6667, 0.2261], ["C", 0.3333, 0.0, 0.2261], ["C", 0.1667, 0.1667, 0.2261], ["C", 0.3333, 0.5, 0.2261], ["C", 0.5, 0.8333, 0.2261], ["C", 0.5, 0.3333, 0.2261], ["C", 0.6667, 0.6667, 0.2261], ["C", 0.8333, 0.0, 0.2261], ["C", 0.6667, 0.1667, 0.2261], ["C", 0.8333, 0.5, 0.2261], ["C", 0.0, 0.8333, 0.2261], ["C", 0.0, 0.3333, 0.2261], ["H", 0.1667, 0.6667, 0.2487], ["H", 0.3333, 0.0, 0.2487], ["H", 0.1667, 0.1667, 0.2487], ["H", 0.3333, 0.5, 0.2487], ["H", 0.5, 0.8333, 0.2487], ["H", 0.5, 0.3333, 0.2487], ["H", 0.6667, 0.6667, 0.2487], ["H", 0.8333, 0.0, 0.2487], ["H", 0.6667, 0.1667, 0.2487], ["H", 0.8333, 0.5, 0.2487], ["H", 0.0, 0.8333, 0.2487], ["H", 0.0, 0.3333, 0.2487], ["Si", 0.7844, 0.6135, 0.6482], ["O", 0.8341, 0.4881, 0.7405], ["O", 0.2041, 0.0301, 0.8325], ["O", 0.4068, 0.0572, 0.7665], ["Si", 0.5849, 0.9186, 0.6358], ["O", 0.034, 0.5503, 0.777], ["O", 0.4958, 0.3606, 0.814], ["O", 0.8519, 0.1601, 0.9644], ["O", 0.4603, 0.8303, 0.9218], ["O", 0.3351, 0.3194, 0.9243], ["O", 0.9953, 0.3374, 0.9226], ["Si", 0.3205, 0.0854, 0.6822], ["O", 0.969, 0.7749, 0.8448], ["O", 0.1876, 0.6031, 0.916], ["Si", 0.4922, 0.8409, 0.9547], ["O", 0.8734, 0.223, 0.8628], ["Sc", 0.0495, 0.8703, 0.6415], ["O", 0.1956, 0.3425, 0.6117], ["Si", 0.3486, 0.4053, 0.6284], ["O", 0.5016, 0.9872, 0.9668], ["O", 0.1446, 0.8106, 0.6131], ["O", 0.0699, 0.498, 0.7242], ["O", 0.2455, 0.8486, 0.8602], ["Sc", 0.4535, 0.9352, 0.8545], ["O", 0.186, 0.812, 0.7516], ["Si", 0.2104, 0.2233, 0.947], ["O", 0.711, 0.0434, 0.6552], ["O", 0.0175, 0.9933, 0.6138], ["O", 0.3453, 0.6128, 0.7083], ["O", 0.2835, 0.149, 0.966], ["Si", 0.5396, 0.3007, 0.6428], ["O", 0.4861, 0.1805, 0.6674], ["Si", 0.4834, 0.7597, 0.7228], ["O", 0.8311, 0.7678, 0.6623], ["O", 0.1527, 0.819, 0.9646], ["Si", 0.6437, 0.423, 0.7963], ["O", 0.3283, 0.0435, 0.7145], ["O", 0.8947, 0.3373, 0.6578], ["O", 0.8022, 0.7975, 0.8044], ["Si", 0.2073, 0.4719, 0.7227], ["O", 0.8685, 0.7655, 0.7524], ["O", 0.6349, 0.466, 0.6546], ["O", 0.6396, 0.0507, 0.7697], ["Si", 0.8602, 0.108, 0.8379], ["O", 0.8421, 0.9954, 0.7629], ["O", 0.6509, 0.2791, 0.7892], ["Si", 0.3744, 0.6029, 0.7739], ["O", 0.1446, 0.3176, 0.7075], ["O", 0.5102, 0.7031, 0.7535], ["O", 0.1621, 0.5887, 0.6583], ["Si", 0.0921, 0.1688, 0.6902], ["O", 0.9912, 0.0755, 0.8369], ["Sc", 0.5039, 0.6042, 0.8659], ["O", 0.3579, 0.6913, 0.9678], ["O", 0.8663, 0.1776, 0.6133], ["Si", 0.7611, 0.5068, 0.9427], ["O", 0.358, 0.4241, 0.8518], ["Si", 0.1412, 0.8566, 0.8372], ["Si", 0.8713, 0.1802, 0.6477], ["Si", 0.8905, 0.8856, 0.7765], ["O", 0.8157, 0.6452, 0.9642], ["O", 0.9259, 0.5984, 0.6562], ["O", 0.5828, 0.0826, 0.883], ["O", 0.5128, 0.9883, 0.6146], ["Si", 0.0324, 0.4988, 0.9317], ["O", 0.0469, 0.1221, 0.9349], ["Si", 0.8109, 0.1234, 0.7731], ["O", 0.8136, 0.654, 0.6141], ["O", 0.4976, 0.0275, 0.8178], ["O", 0.3998, 0.7187, 0.8729], ["O", 0.6335, 0.3002, 0.6151], ["Si", 0.9221, 0.1716, 0.933], ["O", 0.3488, 0.5029, 0.6542], ["Si", 0.3388, 0.9471, 0.7398], ["O", 0.6888, 0.3622, 0.9635], ["O", 0.654, 0.8467, 0.6143], ["O", 0.4118, 0.5436, 0.8021], ["O", 0.8441, 0.1549, 0.8068], ["O", 0.144, 0.7868, 0.8072], ["O", 0.0323, 0.5024, 0.966], ["O", 0.7113, 0.6109, 0.713], ["Si", 0.1175, 0.092, 0.8152], ["O", 0.2483, 0.1886, 0.6805], ["Sc", 0.8044, 0.8216, 0.704], ["O", 0.3824, 0.2719, 0.6298], ["Si", 0.167, 0.7151, 0.7798], ["O", 0.2164, 0.2602, 0.8069], ["O", 0.6378, 0.5068, 0.7679], ["Si", 0.9974, 0.5019, 0.6468], ["O", 0.7805, 0.5423, 0.8147], ["Si", 0.5431, 0.1028, 0.7875], ["O", 0.1853, 0.3331, 0.9675], ["O", 0.6291, 0.8303, 0.705], ["Si", 0.3542, 0.6808, 0.9055], ["Si", 0.759, 0.5877, 0.7433], ["O", 0.3125, 0.7058, 0.7846], ["O", 0.4572, 0.7952, 0.6553], ["Si", 0.8129, 0.695, 0.8292], ["Si", 0.736, 0.094, 0.8808], ["O", 0.631, 0.496, 0.9224], ["O", 0.4314, 0.8771, 0.7277], ["O", 0.9975, 0.4918, 0.6128], ["O", 0.3198, 0.651, 0.6121], ["O", 0.9899, 0.0159, 0.7046], ["O", 0.004, 0.1706, 0.6613], ["O", 0.8973, 0.2772, 0.7566], ["O", 0.7968, 0.07, 0.911], ["O", 0.488, 0.5065, 0.965], ["O", 0.6397, 0.8399, 0.9655], ["O", 0.4909, 0.5184, 0.6101], ["Si", 0.9545, 0.4479, 0.7499], ["Si", 0.4747, 0.4758, 0.9314], ["O", 0.2564, 0.4659, 0.7552], ["O", 0.0548, 0.9955, 0.7868], ["O", 0.69, 0.6638, 0.8522], ["O", 0.4417, 0.5842, 0.9118], ["Si", 0.3224, 0.6385, 0.6466], ["Si", 0.3655, 0.3928, 0.8188], ["O", 0.894, 0.5197, 0.9238], ["O", 0.2188, 0.9434, 0.6644], ["O", 0.714, 0.9739, 0.8547]]}, "definitions": "The barrier for holes is the channel's valence edge less the insulator's, and that for electrons is the insulator's conduction edge less the channel's. By our own rule, the glass's valence edge passes over one filled level for every 20 anions, which in oxides usually puts it 0.2 to 0.7 eV under the highest, and with nitrogen can put it further. Its conduction edge passes over up to as many empty levels that are spread over fewer than ten atoms.", "run_times": ["r²SCAN and HSE06 on the channel's crystal (8 atoms): 8 s on 16 vCPUs (Intel Xeon).", "melt, quench and vibrations of the glass with PET-MAD, 6 runs (115 atoms): 929 to 3,135 s each on 4 vCPUs (AMD EPYC, Intel Xeon).", "r²SCAN relaxation of the glass in the DFT code, 6 runs (115 atoms): 183 to 496 s each on 16 vCPUs (AMD EPYC, Intel Xeon).", "levels of the glass in the DFT code, once with HSE06 and twice with dielectric-dependent PBE0, 6 runs (115 atoms): 244 to 432 s each on 16 vCPUs (AMD EPYC, Intel Xeon).", "melt and quench of the insulator on the channel with PET-MAD, 10 runs (289 atoms): 1,184 to 4,136 s each on 16 vCPUs (AMD EPYC, Intel Xeon).", "r²SCAN relaxation of the stack in the DFT code, 10 runs (385 atoms): 173 to 745 s each on 16 vCPUs (AMD EPYC, Intel Xeon)."]}